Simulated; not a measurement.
{"formula": "Tb3FeGaS7", "space_group": "P6_3", "property": "refractive index and optical absorption", "method": {"name": "r²SCAN by independent particles, moved to HSE06's gap, without excitons, local fields, phonons or spin–orbit coupling", "program": "our DFT code", "known_error": "We have no test on magnets or with 4f electrons held in the core, and in our tests on 54 other crystals with direct gaps over 1.2 eV, it missed the refractive index measured below the gap by 3% on average."}, "notes": ["HSE06 can open a false gap in a magnetic chalcogenide, pnictide or intermetallic compound of V, Cr, Fe, Co or Ni that is really a metal, or make a real gap far too wide: in one of our tests three times the measured one.", "The onsets share the error of HSE06's gap. In our tests on 44 magnetic insulators of 3d metals, HSE06 missed the measured gap, mostly an edge of absorption, by 0.7 eV on average, and was usually too wide.", "The remaining notes are on the crystal's structure and ground state.", "Tb is calculated as trivalent, with its 4f electrons held in the core, so their moment and levels are left out. Its PAW file is pslibrary's, regenerated with an added f projector that was set by agreement with VASP.", "r²SCAN can choose the wrong magnetic order, or give one to a crystal that really has none."], "caution": "Some of these results are doubtful; see the notes after them.", "values": {"refractive_index_at_long_wavelengths": 2.43, "electronic_permittivity": 5.89, "refractive_index_at_589_nm": 2.53, "refractive_index_at_589_nm_by_polarisation": {"across c": 2.51, "along c": 2.57}, "birefringence_at_long_wavelengths": 0.051, "birefringence_at_589_nm": 0.071, "abbe_number": null, "onset_of_direct_absorption_at_1_per_μm_eV": 2.86, "onset_above_band_gap_eV": 0.37, "onset_of_direct_absorption_at_10_per_μm_eV": 3.59, "direct_absorption_at_589_nm_per_μm": 0, "efficiency_of_an_ideal_solar_cell_0.5_μm_thick_by_direct_absorption_percent": 3.7}, "structure": {"cell": {"a": 9.642, "c": 6.147}, "sites": [["Tb", "6c", 0.1547, 0.3772, 0], ["Fe", "2a", 0, 0, 0.3263], ["Ga", "2b", "1/3", "2/3", 0.4248], ["S", "2b", "1/3", "2/3", 0.7899], ["S", "6c", 0.0891, 0.5685, 0.2682], ["S", "6c", 0.1022, 0.2375, 0.5858]], "relaxed_in": "r²SCAN", "starting_structure": "a measured one from the Crystallography Open Database"}, "ground_state": {"method": "r²SCAN", "program": "our DFT code", "energy_above_hull_meV_per_atom": 12, "magnetic_order_without_4f_moments": "antiferromagnetic", "kind_of_order_is_decided_in_this_method": false}, "notes_on_the_results": {"notes": ["Every transition is moved up by 1.89 eV, which makes the least direct gap 2.79 eV, as in HSE06. The band gap in HSE06 is 2.49 eV, and without phonons nothing is absorbed between the two.", "The transition across r²SCAN's least direct gap, at M, is forbidden or nearly so: its Kane energy 2|p|²/m is under 0.01 eV. No transition at that point up to 3.0 eV higher has a mean Kane energy of 1 eV.", "Some polarisation reaches 1 per μm at 2.83 eV, but from 2.95 to 3.11 eV none does, and only at 3.53 eV do they all. By axis, it is first reached at 2.85 eV across c and 2.89 eV along c. In between, the strongest absorption falls back to 0.41 per μm, at 3.26 eV.", "Up to 10 eV, the mean ε₂, smoothed, has peaks of 1.5 at 3.7 eV and 10 at 7.9 eV.", "The mean index rises by 0.0854 from 656 to 486 nm, for an Abbe number of 17.9, which doesn't count, since with phonons the crystal would absorb some of that light across its indirect gap.", "Sunlight (AM1.5G) offers 6.3 mA/cm² above the band gap of 2.49 eV, of which a film 500 nm thick on a mirror, with no reflection at its front, absorbs 1.9 by direct transitions. With only the radiative loss of a perfect absorber with that gap, a film's efficiency would be 3.7%. That is as uncertain as the absorption near the edge.", "The shift exceeds the gap that it corrects, so the strength of the absorption near the edge is uncertain. Where that absorption is strong, the index is uncertain too, even at long wavelengths. In a magnet one shift for all transitions is crude, and those within an ion's own shell, which colour many such crystals, are missing. Its magnetic order, with its orbitals, has less symmetry than the given structure, and so adds to any difference between polarisations. Domains, or warmth, would average that part out. The 4f electrons of Tb are held in the core, so every transition from or to them is missing, and the real crystal can absorb light below these onsets.", "The order of its spins splits polarisations that the given structure makes alike, so the spread of the onsets is unsure, and the birefringence may owe something to that order.", "A weaker band lies below the main absorption, and the onset at 1 per μm may be either's.", "The remaining notes are on the crystal's structure and ground state.", "The magnetic order is undecided, since the states that were compared may fill their orbitals differently.", "A distortion to a lower symmetry strains the crystal by up to 0.5% and shifts atoms by up to 0.04 Å, which is averaged out in the structure that is given.", "Without a U, the gap in r²SCAN of a compound with moments on an open d shell can be several times too narrow."]}, "run_times": {"this_property": ["Our DFT code, HSE06 single point with band energies (24 atoms, 20 k-points, bands at 6 k-points, spin-polarised): 41 min on 16 vCPUs (AMD EPYC).", "Our DFT code, r²SCAN single point with independent-particle optics, 2 runs (24 atoms, 80 k-points, spin-polarised): 4.5 min (1 k-point for the optics, 74 empty bands) and 52 min (135 empty bands) on 16 vCPUs (AMD EPYC).", "Together these used 26 vCPU-hours."]}}